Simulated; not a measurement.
{"property": "hyperfine couplings of a paramagnetic defect, as ESR and ENDOR would see them", "host": "hafnon, HfSiO₄", "formula": "HfSiO4", "defect": "Al on a site of Si", "symbol": "Al_Si", "charge": 0, "spin_S": "1/2", "method": "Every coupling is calculated by DFT, and not measured, in the plane-wave PAW program VASP 6.6.1 (a patched build), with the tensors as in Szász, Hornos, Marsman and Gali (Phys. Rev. B 88, 075202). Each is under its method's name: the screened hybrid HSE06; DD-PBE0, an unscreened hybrid with a share of 1/ε∞ = 0.269 of exact exchange (with ε∞ from r²SCAN in our DFT code); the meta-GGA r²SCAN; or the GGA PBEsol. With less exact exchange a trapped carrier tends to spread further. The cell has 180 sites, on r²SCAN's lattice from our DFT code, with the Γ point alone, a cutoff of 400 eV and the PAW files Al_GW, Hf_sv, O and Si_GW. The starting structure and the spin came from an earlier search over sites, shapes and spins, in r²SCAN and HSE06 in our DFT code. HSE06 relaxed it at that spin, aiming at forces under 0.05 eV/Å. Each method was then made self-consistent at that one structure and spin, from HSE06's orbitals. The contact term includes VASP's perturbative term for the core's polarisation at O, which VASP finds with a GGA's potential in every method. It leaves out the frozen core's polarisation at Al, Hf and Si. No quadrupole coupling is given for Hf, as the field gradient there depends too much on the PAW file or on spin–orbit coupling. The calculation is scalar-relativistic, with no spin–orbit coupling, and so has no g shift and no orbital term. It has no vibrations either. Nuclear spins, moments and abundances are from EasySpin's table, after Stone (IAEA INDC(NDS)-0658 and 0650).", "lab_check": "For nuclei other than transition-metal guests' own, the method passed its check against 73 measured couplings of 45 centres: HSE06's median error in a coupling's size was 7%, with 65 within 30%. DD-PBE0's was 7%, r²SCAN's 10% and PBEsol's 19%. HSE06's median error in 16 measured quadrupole couplings' sizes was 8%, and 58 of 71 centres had the point group of their source's model. Signs weren't checked, and many of the measured values were read from abstracts or from others' tables. Another 8 measured centres have no finished calculation.", "known_error": "In tests in HSE06 on a few centres, the largest coupling of the atom with the most spin changed by up to 7% in a cell twice as large (5 centres, in SiC, AlN, Si₃N₄ and HfO₂), by up to 3% with a higher cutoff and finer grids (9 centres), and by under 1% when relaxed further (10). In the first two of those tests, weaker couplings changed by up to 11% and 6%. All of those were at the Γ point. For five more centres in smaller cells of InGaZnO₄, In₂O₃ and ZnO, three of them at a mean-value point, the higher cutoff and finer grids changed none by over 4%. In narrower gaps the spin reaches further, and the errors are larger: for Se⁺ in Si, in PBEsol, 512 sites on a mesh changed the nearest Si's coupling by about 20%, and a weaker one by over a factor of two. Each PAW file was tested on a few small radicals or free ions, against all-electron X2C in PySCF in the same functional, with the coupling's operator by our own code. Each isotope below has VASP's error in a for the worst test with s-like spin, and for the worst with pure p or d spin, whose a comes from polarisation alone, where there was such a test. Those errors are percentages of the all-electron HSE06 value, and a positive one lies on the side away from zero. With p or d spin, much of r²SCAN's and PBEsol's difference from HSE06 in a is this error in the core's treatment, so b and the atoms' spins compare the functionals more fairly. The field gradients weren't tested in that way. Quadrupole couplings of B, Zn, Ga, Ge and In may be somewhat off. Searching 61 defects again, with three times the random moves, found a lower state at 7 of their 183 stable charges (4%).", "definitions": "Couplings are for H = S·A·I, with the state's whole spin S, and include the sign of the isotope's magnetic moment. The isotropic part a is the contact term. The axial part b is half of the dipolar principal value of largest size, so an axial tensor has a + 2b along its axis and a − b across it. At g = 2, 28.0 MHz splits a line by 1 mT. Vzz is the electric field gradient's principal value of largest size, and η is |Vxx − Vyy|/|Vzz|. In the methods other than HSE06, b and Vzz are from the principal values whose axes lie nearest to HSE06's. An atom's spin is the net spin, in electrons, of all the space that is nearer to it than to any other atom, so a vacancy's is shared among its neighbours. The parts by angular momentum are those within its PAW sphere, which misses much of a diffuse orbital and can take in some of a neighbour's. Places are in Å from the defect's middle. They and the axes are in the Cartesian frame of the primitive cell below. A small v is a vacancy.", "notes": ["The search met a lower state, at this charge or another, in which the host had rearranged further or another defect had formed. That state wasn't taken as a start.", "The quadrupole coupling of Al may be somewhat too small, through its PAW file."], "structure_in_HSE06": {"in_words": "One Al lies on a 4-fold site of Si, with 4 O at 1.70 to 1.82 Å.", "atoms_as_element_x_y_z_spin": ["Al 0.00 0.00 0.00 -0.01", "O 0.00 1.11 1.29 0.02", "O -1.27 -0.14 -1.13 0.02", "O 1.27 -0.14 -1.13 0.02", "O 0.00 -1.40 1.15 0.84", "Hf 0.00 -0.16 -2.93 0.00"]}, "spin_on_all_atoms_by_element": {"HSE06": {"Al": -0.01, "Hf": -0.02, "O": 1.03, "Si": 0.0}, "DD-PBE0": {"Al": -0.01, "Hf": -0.02, "O": 1.03, "Si": 0.0}, "r²SCAN": {"Al": -0.01, "Hf": -0.03, "O": 1.04, "Si": -0.01}, "PBEsol": {"Al": -0.01, "Hf": -0.03, "O": 1.04, "Si": -0.01}}, "isotopes": {"²⁷Al": {"I": "5/2", "γ/2π_MHz/T": 11.103, "Q_barn": 0.1466, "natural_abundance_percent": 100.0, "tests_on_radicals": {"with s-like spin": {"all_electron_a_in_HSE06_MHz": 640, "VASP's_error_percent": {"HSE06": -1, "r²SCAN": -5, "PBEsol": 0}}, "with pure p spin": {"all_electron_a_in_HSE06_MHz": -118, "VASP's_error_percent": {"HSE06": 4, "r²SCAN": 11, "PBEsol": -4}}, "VASP's_error_in_b_in_HSE06_percent": 0}}, "¹⁷O": {"I": "5/2", "γ/2π_MHz/T": -5.774, "Q_barn": -0.0256, "natural_abundance_percent": 0.038, "tests_on_radicals": {"with s-like spin": {"all_electron_a_in_HSE06_MHz": -275, "VASP's_error_percent": {"HSE06": 3, "r²SCAN": 15, "PBEsol": 6}}, "with pure p spin": {"all_electron_a_in_HSE06_MHz": -58.8, "VASP's_error_percent": {"HSE06": 5, "r²SCAN": 69, "PBEsol": 19}}, "VASP's_error_in_b_in_HSE06_percent": 2}}, "¹⁷⁷Hf": {"I": "7/2", "γ/2π_MHz/T": 1.728, "Q_barn": 3.37, "natural_abundance_percent": 18.6, "tests_on_radicals": {"with pure d spin": "none", "with s-like spin": {"all_electron_a_in_HSE06_MHz": 511, "VASP's_error_percent": {"HSE06": 10, "r²SCAN": 10, "PBEsol": 12}}, "VASP's_error_in_b_in_HSE06_percent": -7}}, "²⁹Si": {"I": "1/2", "γ/2π_MHz/T": -8.465, "natural_abundance_percent": 4.6832, "tests_on_radicals": {"with s-like spin": {"all_electron_a_in_HSE06_MHz": -416, "VASP's_error_percent": {"HSE06": 1, "r²SCAN": -5, "PBEsol": 2}}, "with pure p spin": {"all_electron_a_in_HSE06_MHz": -145, "VASP's_error_percent": {"HSE06": 3, "r²SCAN": -15, "PBEsol": 8}}, "VASP's_error_in_b_in_HSE06_percent": -1}}}, "about_the_shells": "No symmetry was imposed on the runs. The approximate point group has those of the crystal's operations that keep the nearby atoms within 0.07 Å (0.2 Å in a flexible network, if its bonds match), and the main spins and their couplings within 15%, in HSE06 or on a mesh if one was run. Spins and tensors are averaged over it, since the supercell and its k-point often have less symmetry than the defect. Where they split like nuclei by more than that, the group found is too low. A shell is the nuclei of one element that lie about as far from the defect's middle and whose principal values match within about 5% of the largest, by symmetry or by chance. Its values are their mean, and its place, neighbours and axis are those of one of them. Only the defect's own atoms, those with the most spin and the most strongly coupled are given, and none that lies nearly as close to the defect's image in the next cell. The values are for one frozen structure, whose spin can be gathered on fewer atoms than ESR finds. A real centre that hops or tunnels between like distortions shows their average, and one on another of the host's sites may differ.", "approximate_point_group": "Cs", "shells": [{"nucleus": "²⁷Al", "count": 1, "role": "the defect's own", "place_Å": "0.00 0.00 0.00", "from_the_nearest_atom_with_the_most_spin_Å": 1.82, "neighbours": "4 O at 1.70 to 1.82 Å", "spin_on_each_atom": {"HSE06": -0.006, "DD-PBE0": -0.005, "r²SCAN": -0.009, "PBEsol": -0.006}, "spin_in_its_sphere_in_HSE06": {"s": -0.003, "p": -0.006}, "isotropic_a_MHz": {"HSE06": -21.6, "DD-PBE0": -21.6, "r²SCAN": -22.9, "PBEsol": -18.5}, "axial_b_MHz": {"HSE06": 1.45, "DD-PBE0": 1.47, "r²SCAN": 1.08, "PBEsol": 0.76}, "principal_values_in_HSE06_MHz": [-23.6, -22.6, -18.7], "axis_of_b_in_HSE06": "0.00 -0.67 0.74", "quadrupole_coupling_eQVzz/h_MHz": {"HSE06": 13.9, "DD-PBE0": 14.1, "r²SCAN": 12.3, "PBEsol": 11.3}, "η_in_HSE06": 0.92}, {"nucleus": "¹⁷O", "count": 1, "role": "the one with the most spin in HSE06", "place_Å": "0.00 -1.40 1.15", "neighbours": "1 Al at 1.82 Å and 2 Hf at 2.20 to 2.35 Å", "spin_on_each_atom": {"HSE06": 0.844, "DD-PBE0": 0.86, "r²SCAN": 0.675, "PBEsol": 0.481}, "spin_in_its_sphere_in_HSE06": {"s": 0.012, "p": 0.67}, "isotropic_a_MHz": {"HSE06": -47.6, "DD-PBE0": -49.0, "r²SCAN": -80.2, "PBEsol": -18.5}, "core's_part_of_a_in_HSE06_MHz": 105, "axial_b_MHz": {"HSE06": -125, "DD-PBE0": -127, "r²SCAN": -102, "PBEsol": -70.0}, "principal_values_in_HSE06_MHz": [-298, 78.6, 76.7], "axis_of_b_in_HSE06": "1.00 0.00 0.00", "quadrupole_coupling_eQVzz/h_MHz": {"HSE06": -14.5, "DD-PBE0": -14.8, "r²SCAN": -11.1, "PBEsol": -6.82}, "η_in_HSE06": 0.18}, {"nucleus": "¹⁷⁷Hf", "count": 1, "place_Å": "0.00 -3.56 1.58", "from_the_nearest_atom_with_the_most_spin_Å": 2.2, "neighbours": "8 O at 2.05 to 2.29 Å", "spin_on_each_atom": {"HSE06": -0.009, "DD-PBE0": -0.009, "r²SCAN": -0.01, "PBEsol": -0.007}, "spin_in_its_sphere_in_HSE06": {"p": -0.001, "d": -0.009}, "isotropic_a_MHz": {"HSE06": -14.3, "DD-PBE0": -14.5, "r²SCAN": -13.2, "PBEsol": -9.88}, "axial_b_MHz": {"HSE06": -0.83, "DD-PBE0": -0.86, "r²SCAN": -0.69, "PBEsol": -0.43}, "principal_values_in_HSE06_MHz": [-16.0, -13.6, -13.4], "axis_of_b_in_HSE06": "0.00 0.97 -0.23"}, {"nucleus": "¹⁷O", "count": 2, "place_Å": "-2.05 -0.20 2.61", "from_the_nearest_atom_with_the_most_spin_Å": 2.79, "neighbours": "1 Si at 1.63 Å and 2 Hf at 2.11 to 2.30 Å", "spin_on_each_atom": {"HSE06": 0.028, "DD-PBE0": 0.026, "r²SCAN": 0.036, "PBEsol": 0.039}, "spin_in_its_sphere_in_HSE06": {"s": 0.001, "p": 0.025}, "isotropic_a_MHz": {"HSE06": -4.62, "DD-PBE0": -4.75, "r²SCAN": -5.39, "PBEsol": -2.23}, "core's_part_of_a_in_HSE06_MHz": 4.17, "axial_b_MHz": {"HSE06": -5.3, "DD-PBE0": -5.05, "r²SCAN": -6.48, "PBEsol": -6.36}, "principal_values_in_HSE06_MHz": [-15.2, 0.74, 0.62], "axis_of_b_in_HSE06": "-0.60 0.63 0.50", "quadrupole_coupling_eQVzz/h_MHz": {"HSE06": 2.94, "DD-PBE0": 2.94, "r²SCAN": 2.57, "PBEsol": 2.29}, "η_in_HSE06": 0.88}, {"nucleus": "¹⁷⁷Hf", "count": 1, "place_Å": "0.00 -0.09 3.10", "from_the_nearest_atom_with_the_most_spin_Å": 2.35, "neighbours": "8 O at 2.09 to 2.35 Å", "spin_on_each_atom": {"HSE06": -0.009, "DD-PBE0": -0.009, "r²SCAN": -0.009, "PBEsol": -0.007}, "spin_in_its_sphere_in_HSE06": {"p": -0.001, "d": -0.008}, "isotropic_a_MHz": {"HSE06": -10.0, "DD-PBE0": -10.0, "r²SCAN": -9.27, "PBEsol": -7.73}, "axial_b_MHz": {"HSE06": -0.51, "DD-PBE0": -0.52, "r²SCAN": -0.5, "PBEsol": -0.35}, "principal_values_in_HSE06_MHz": [-11.0, -9.64, -9.41], "axis_of_b_in_HSE06": "0.00 0.60 0.80"}, {"nucleus": "¹⁷O", "count": 2, "place_Å": "-1.21 -3.44 -0.33", "from_the_nearest_atom_with_the_most_spin_Å": 2.8, "neighbours": "1 Si at 1.63 Å and 2 Hf at 2.12 to 2.27 Å", "spin_on_each_atom": {"HSE06": 0.016, "DD-PBE0": 0.015, "r²SCAN": 0.027, "PBEsol": 0.031}, "spin_in_its_sphere_in_HSE06": {"p": 0.015}, "isotropic_a_MHz": {"HSE06": -2.74, "DD-PBE0": -2.7, "r²SCAN": -4.11, "PBEsol": -2.13}, "core's_part_of_a_in_HSE06_MHz": 2.48, "axial_b_MHz": {"HSE06": -3.29, "DD-PBE0": -3.05, "r²SCAN": -4.84, "PBEsol": -5.19}, "principal_values_in_HSE06_MHz": [-9.32, 0.6, 0.49], "axis_of_b_in_HSE06": "0.29 0.84 0.46", "quadrupole_coupling_eQVzz/h_MHz": {"HSE06": -2.65, "DD-PBE0": -2.67, "r²SCAN": -2.44, "PBEsol": -2.38}, "η_in_HSE06": 0.84}, {"nucleus": "²⁹Si", "count": 1, "place_Å": "0.00 -3.44 -1.43", "from_the_nearest_atom_with_the_most_spin_Å": 3.29, "neighbours": "4 O at 1.62 to 1.63 Å", "spin_on_each_atom": {"HSE06": -0.001, "DD-PBE0": -0.001, "r²SCAN": -0.001, "PBEsol": -0.001}, "isotropic_a_MHz": {"HSE06": 1.57, "DD-PBE0": 1.47, "r²SCAN": 2.97, "PBEsol": 3.12}, "axial_b_MHz": {"HSE06": -0.33, "DD-PBE0": -0.34, "r²SCAN": -0.27, "PBEsol": -0.2}, "principal_values_in_HSE06_MHz": [2.0, 1.79, 0.92], "axis_of_b_in_HSE06": "0.00 0.56 0.83"}, {"nucleus": "²⁹Si", "count": 1, "place_Å": "0.00 -3.44 4.54", "from_the_nearest_atom_with_the_most_spin_Å": 3.95, "neighbours": "4 O at 1.62 to 1.64 Å", "spin_on_each_atom": {"HSE06": 0.0, "DD-PBE0": 0.0, "r²SCAN": 0.0, "PBEsol": 0.0}, "isotropic_a_MHz": {"HSE06": 1.22, "DD-PBE0": 1.23, "r²SCAN": 1.13, "PBEsol": 0.71}, "axial_b_MHz": {"HSE06": -0.21, "DD-PBE0": -0.21, "r²SCAN": -0.17, "PBEsol": -0.13}, "principal_values_in_HSE06_MHz": [1.46, 1.39, 0.81], "axis_of_b_in_HSE06": "0.00 -0.46 0.89"}], "agreement_between_methods": {"about": "Each is against HSE06. The overlap is 1 − Σ|s − s′|/Σ(|s| + |s′|) over all atoms, and is 1 where their spins are the same. The counts and the mean are over the shells above that have a principal value of 5 MHz or more in HSE06, and the mean is of the changes' sizes, in the principal value whose axis lies nearest to that of HSE06's largest. DD-PBE0 has nearly HSE06's share of exact exchange in this host, so their agreement is little test.", "DD-PBE0": {"overlap_of_the_atoms'_spins": 0.98, "shells_with_the_same_sign_of_a": "6 of 6", "same_strongest_shell": true, "mean_change_in_the_largest_principal_value_percent": 2}, "r²SCAN": {"overlap_of_the_atoms'_spins": 0.83, "shells_with_the_same_sign_of_a": "6 of 6", "same_strongest_shell": true, "mean_change_in_the_largest_principal_value_percent": 16}, "PBEsol": {"overlap_of_the_atoms'_spins": 0.64, "shells_with_the_same_sign_of_a": "6 of 6", "same_strongest_shell": true, "mean_change_in_the_largest_principal_value_percent": 26}}, "host_crystal": {"space_group": "I4_1/amd", "primitive_cell_Å": ["3.2906 3.2906 2.9854", "-3.2906 -3.2906 2.9854", "3.2906 -3.2906 -2.9854"], "supercell_matrix": [[3, 1, 1], [-1, 0, 2], [-2, -3, -2]], "nearest_image_Å": 13.7}, "run_times": ["a rough start in PBEsol or PBEsol+U, an HSE06 relaxation, and the couplings in HSE06 and then in the three other methods, in VASP (180 atoms): 13,191 s on 16 vCPUs (Intel Xeon)."]}